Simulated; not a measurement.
{"formula": "Y2Si2O7", "space_group": "P2_1/c", "property": "point defect", "of": {"defect": "O vacancy", "site": ["O", "2a", 0, 0, 0]}, "method": {"name": "r²SCAN supercell at one k-point, searched from several starting structures in PBEsol, corrected for its size, and set against HSE06's band edges", "program": "VASP 6.6.1, with our DFT code for the band edges and the permittivity, and pydefect 0.10.1 for the correction", "known_error": "Seven anion vacancies' levels were 0.6 eV from measured ones on average; formation energies were 0.5 eV off for Schottky and Frenkel pairs, nearly all in halides, and a like calculation of neutral oxygen vacancies was 0.8 eV off."}, "notes": ["The remaining notes are on the crystal's structure and ground state.", "The gap in r²SCAN is typically 20 to 30% too narrow, by our tests."], "caution": "Some of these results are doubtful; see the notes after them.", "structure": {"cell": {"a": 4.701, "b": 10.852, "c": 5.595, "beta": 96.09}, "sites": [["Y", "4e", 0.388, 0.1507, 0.5927], ["Si", "4e", 0.1405, 0.6118, 0.3566], ["O", "2a", 0, 0, 0], ["O", "4e", 0.1178, 0.2019, 0.2512], ["O", "4e", 0.2946, 0.5513, 0.135], ["O", "4e", 0.3771, 0.6823, 0.5399]], "relaxed_in": "r²SCAN", "starting_structure": "a calculated one from the Materials Project"}, "values": {"host_band_gap_eV": 6.73, "stable_charges": [2, 0], "further_charges_may_be_stable": true, "transition_levels": [{"charges": "+2/0", "above_valence_band_eV": 3.8, "below_conduction_band_eV": 2.92}], "formation_energy_with_fermi_level_at_valence_band_top_eV": {"+2": -6.23, "0": 1.38}, "formation_energy_with_fermi_level_in_mid_gap_eV": 0.5, "growth_for_these_energies": {"favours_the_defect": "most", "chemical_potentials_from_elements_at_0_K_eV": {"O": -4.65}, "in_equilibrium_with": ["elemental Si", "solid Y₂SiO₅ from the Materials Project"]}, "opposite_growth": {"chemical_potentials_from_elements_at_0_K_eV": {"O": -1.1}, "in_equilibrium_with": ["O₂ gas at 1000 K and 1 bar"], "adds_to_formation_energy_eV": 3.55}}, "ground_state": {"method": "r²SCAN", "program": "our DFT code", "energy_above_hull_meV_per_atom": 0, "magnetic_order": "none"}, "notes_on_the_results": {"notes": ["Charges from +2 to 0 were calculated, in a supercell of 88 atoms whose images lie 10.4 Å apart. There, at one mean-value k-point, away from Γ, VASP relaxed ten defect structures with PBEsol, and then, with r²SCAN, the best at each charge that the defect held. A relaxation stops, often at its first step in the second functional, once it is predicted to gain under 4 meV more in the first or 8 meV in the second, and that gain is counted. One that runs out of steps may have up to 50 meV left. The size correction (after Kumagai and Oba) uses a static permittivity of 8.5 to 10.3 by axis. Of three sites it is on the one that is lowest at a charge of +2, by 0.42 and 1.50 eV in PBEsol. Its other charges were started only there, and on another site its levels may differ. Of the four sites that O has, only three were calculated.", "Aligned by the mean electrostatic potential, HSE06's valence-band top lies 0.81 eV below r²SCAN's, and its conduction-band bottom 0.30 eV above r²SCAN's, whose gap is 5.61 eV with the supercell's settings. Unless it is said below, a deep level stays put while those edges move, so its depth changes by that edge's shift.", "The level (+2/0) takes more than one electron at once (negative U), and there the charge +1 lies 1.53 eV higher.", "At a charge of +2, its 2 nearest Si (at first 1.63 Å away) move about 0.9 Å outwards. At a charge of 0, its 2 nearest Si (at first 1.63 Å away) move about 0.3 Å inwards.", "No run was made at a negative charge, since the search stops where PBEsol shows no level of the defect's own for more electrons, so such a state isn't ruled out.", "With the Fermi level at the valence-band top, the formation energy is −0.90 eV at a charge of +1. By these runs that charge is never stable.", "O₂ is taken as no richer than at 1000 K and 1 bar, and all else is at 0 K. With the Fermi level less than 3.11 eV above the valence-band top its energy is below zero, so it would form until it had pushed the Fermi level back.", "HSE06 often makes so wide a gap too narrow, by a few tenths of an eV or, in the widest, by over 2 eV, so levels may lie further from one edge or both than is given, and one just inside the true gap may be missed. The edges' error also passes into the formation energies of charged states, and of those with a shallow or localised carrier.", "Another form of this crystal is 1 meV per atom lower, so this one may be unstable to a distortion that this supercell can't hold."]}, "run_times": {"this_property": ["Our DFT code, r²SCAN single point (22 atoms, 40 k-points): 12 s on 4 vCPUs (Intel Xeon 6975P-C).", "Our DFT code, HSE06 single point with band energies (22 atoms, 20 k-points, bands at 3 k-points): 71 s on 16 vCPUs (AMD EPYC).", "Our DFT code, r²SCAN single point with band energies (22 atoms, 72 k-points, bands at 4 k-points): 15 s on 4 vCPUs (AMD EPYC).", "Our DFT code, r²SCAN DFPT Γ-point phonons, permittivity and Born charges with their ground state (22 atoms, 40 k-points, further k-points of its own for the field's response): 2.4 min on 4 vCPUs (Intel Xeon 6975P-C).", "pydefect, finite-size charge corrections, 8 runs: 2 to 3 s each on 4 vCPUs (AMD EPYC), summing to 21 s.", "Its runs, timed or not, include those on the perfect crystal, and any on an element, but not those behind its hull of competing phases."]}}